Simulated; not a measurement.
{"formula": "LaMg3Pd2", "space_group": "P6/mmm", "property": "electric field gradients and quadrupole couplings", "method": {"name": "r²SCAN", "program": "our DFT code", "known_error": "In our tests on 74 crystals, 83 quadrupole couplings of various elements lay typically 10% from the measured ones, and within 25% four times in five, though small ones can be far off."}, "notes": ["The gradients are for atoms at rest. Vzz is the tensor's principal value of largest size. A coupling is the size of eQVzz/h, for the isotope's tabulated quadrupole moment Q (Stone, IAEA, INDC(NDS)-0833, 2021). A site's number counts its element's sites in the structure's order.", "The gradient at Pd is what is left of large parts that cancel. In our repeats of gradients over 0.3 × 10²¹ V/m² that passed our other checks, our DFT code's and VASP's sizes differed by over a quarter at 3 of 36 sites of Pd and 12 of 55 of Pt."], "caution": "Some of these results are doubtful; see the notes after them.", "structure": {"cell": {"a": 9.972, "c": 4.455}, "sites": [["La", "1a", 0, 0, 0], ["La", "2d", "1/3", "2/3", 0.5], ["Mg", "3f", 0.5, 0, 0], ["Mg", "6k", 0.2986, 0, 0.5], ["Pd", "6l", 0.1831, 0.3662, 0]], "relaxed_in": "r²SCAN", "starting_structure": "a calculated one from the Alexandria database"}, "values": {"sites": {"La1": {"Vzz_1e21_V_per_m2": 9.78, "asymmetry": 0.0, "Vzz_axis": "along c", "isotope": "139La", "quadrupole_coupling_size_MHz": 48.7, "highest_NQR_line_MHz": 10.4}, "La2": {"Vzz_1e21_V_per_m2": -3.53, "asymmetry": 0.0, "Vzz_axis": "along c", "isotope": "139La", "quadrupole_coupling_size_MHz": 17.6, "highest_NQR_line_MHz": 3.77}, "Mg1": {"Vzz_1e21_V_per_m2": -1.56, "asymmetry": 0.79, "isotope": "25Mg", "quadrupole_coupling_size_MHz": 7.53, "highest_NQR_line_MHz": 2.06}, "Mg2": {"Vzz_1e21_V_per_m2": 1.58, "asymmetry": 0.34, "isotope": "25Mg", "quadrupole_coupling_size_MHz": 7.59, "highest_NQR_line_MHz": 2.23}, "Pd": {"Vzz_1e21_V_per_m2": 6.57, "asymmetry": 0.54, "isotope": "105Pd", "quadrupole_coupling_size_MHz": 105, "highest_NQR_line_MHz": 29.9}}}, "ground_state": {"method": "r²SCAN", "program": "our DFT code", "energy_above_hull_meV_per_atom": 20, "magnetic_order": "none"}, "notes_on_the_results": {"notes": ["At Mg1, Mg2 and Pd, a coarser mesh of k-points may change the gradient by up to a quarter, or by 0.04 × 10²¹ V/m² where it is small."]}, "run_times": {"this_property": ["Our DFT code, r²SCAN single point with electric field gradients (18 atoms, 686 k-points): 13 s on 16 vCPUs (AMD EPYC).", "Our DFT code, r²SCAN single point with electric field gradients (18 atoms, 275 k-points): 44 s on 4 vCPUs (Intel Xeon).", "Together these used 6.4 vCPU-minutes."]}}